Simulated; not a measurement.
{"formula": "Li6WN4", "space_group": "P4_2/nmc", "property": "Bader charges", "method": {"name": "r²SCAN, with Bader's analysis of the density", "program": "our DFT code", "known_error": "In our tests on over 100 crystals, our DFT code's and VASP's mean charges of an element differed by 0.01 e in the median, and by about 0.3 e at most, in perchlorates, where our DFT code's match a calculation with all the electrons."}, "notes": ["A Bader charge is not an oxidation state: in a salt it's usually smaller, and in an alloy it also counts how the atoms share the space.", "Our own script averages the atoms' charges, and gives any maximum of the density on a bond between two like atoms of a non-metal or metalloid to those atoms.", "The values leave out spin–orbit coupling.", "The remaining notes are on the crystal's structure and ground state.", "The gap in r²SCAN is typically 20 to 30% too narrow, by our tests."], "values": {"mean_charges_e": {"Li": 0.86, "W": 2.33, "N": -1.88}, "mean_basin_volumes_Å3": {"Li": 3.1, "W": 12.7, "N": 19.2}}, "structure": {"origin_choice": 2, "cell": {"a": 6.645, "c": 4.889}, "sites": [["Li", "4d", 0.25, 0.25, 0.1701], ["Li", "8f", 0.537, 0.463, 0.25], ["W", "2a", 0.75, 0.25, 0.75], ["N", "8g", 0.25, 0.5087, 0.4499]], "relaxed_in": "r²SCAN", "starting_structure": "a calculated one from the Materials Project"}, "ground_state": {"method": "r²SCAN", "program": "our DFT code", "energy_above_hull_meV_per_atom": 0, "magnetic_order": "none"}, "run_times": {"this_property": ["Our DFT code, r²SCAN single point with Bader charges (22 atoms, 160 k-points): 13 s on 4 vCPUs (AMD EPYC)."]}}